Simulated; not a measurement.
{"formula": "KAg2CuSe2", "space_group": "C2/m", "property": "relaxed structure and formation energy", "method": {"name": "r²SCAN", "program": "dft", "known_error": "On compounds other than oxides and halides in our tests, it missed measured formation enthalpies by 0.06 eV per atom and volumes by 1.6% on average. Its competing phases and elements may have used any of our builds. Put on one zero, their energies agreed within 0.13 meV per atom in nine of ten, but about one magnetic run in fifty ended in another state."}, "notes": ["A learned potential took the relaxation's first steps, and DFT finished it. No distortion of lower symmetry was looked for, except any that an order of spins or orbitals brings, so the crystal may be unstable against one.", "The hull is built from a list of measured and predicted phases of these elements, in the same method. Most of those were relaxed by a learned potential and then loosely by DFT, which in a few left the potential's cell as it was.", "In our tests the cohesive energies of 22 transition metals missed by 0.4 eV per atom on average, and a compound carries its elements' errors in proportion.", "A label such as Ag1 counts that element's sites, in the structure's order.", "The formation energy is relative to bcc K, fcc Ag, fcc Cu and trigonal Se.", "Our list of phases has no other structure of this formula, so none was compared.", "r²SCAN puts Cu's and Ag's filled d levels too high, so such a compound's gap is typically 0.6 to 1.1 eV too narrow, and can close."], "caution": "Some of these results are doubtful; see the notes after them.", "values": {"formation_energy_eV_per_atom": -0.499, "energy_above_hull_meV_per_atom": 27, "cohesive_energy_eV_per_atom": 3.09, "band_gap_eV": 0.08, "gap_is_direct": false, "least_direct_gap_eV": 0.16, "density_g_per_cm3": 5.81, "volume_Å3_per_atom": 22.7, "magnetic_order": "none", "dimensions_of_bonding": 3, "is_polar": false, "nearest_neighbours_Å": {"Cu–Se": 2.41, "Ag–Se": 2.6, "K–Se": 3.34}, "neighbours": {"K": "7 Se at 3.34 to 3.58 Å", "Ag1": "3 Se (2 at 2.65 and 1 at 2.70 Å), 3 Ag (1 at 2.82 and 2 at 2.86 Å) and 2 Cu at 2.90 Å", "Ag2": "2 Se at 2.60 and 2.74 Å, 1 Cu at 2.75 Å and 4 Ag (2 at 2.86 and 2 at 2.87 Å) [2 more Se at 3.26 Å]", "Cu": "3 Se (1 at 2.41 and 2 at 2.47 Å) and 3 Ag (1 at 2.75 and 2 at 2.90 Å)", "Se1": "2 Cu at 2.47 Å, 2 Ag at 2.60 and 2.70 Å and 3 K (2 at 3.43 and 1 at 3.44 Å)", "Se2": "1 Cu at 2.41 Å, 3 Ag (2 at 2.65 and 1 at 2.74 Å) and 4 K (2 at 3.34 and 2 at 3.58 Å)"}, "shortest_distances_of_other_pairs_Å": {"K–Ag": 3.73, "Cu–Cu": 3.77, "K–Cu": 3.84, "K–K": 3.88}, "lowest_mixture_of_other_formulas": [{"formula": "KAg3Se2", "space_group": "C2/m", "share_of_atoms": 0.5, "formation_energy_eV_per_atom": -0.513, "structure_is_from": "the Materials Project"}, {"formula": "KCu2Se2", "space_group": "I4/mmm", "share_of_atoms": 0.417, "formation_energy_eV_per_atom": -0.648, "structure_is_from": "the Materials Project"}, {"formula": "Ag", "share_of_atoms": 0.083}], "energy_above_that_mixture_meV_per_atom": 27}, "structure": {"cell": {"a": 16.014, "b": 4.215, "c": 8.691, "beta": 111.72}, "sites": [["K", "4i", 0.1287, 0, 0.05], ["Ag", "4i", 0.0648, 0, 0.4255], ["Ag", "4i", 0.3136, 0, 0.571], ["Cu", "4i", 0.3856, 0, 0.3285], ["Se", "4i", 0.2011, 0, 0.7236], ["Se", "4i", 0.4924, 0, 0.7711]], "relaxed_in": "r²SCAN", "before_relaxation": {"source": "a calculated one, made by putting other elements into a structure from the Materials Project or the Crystallography Open Database and relaxing it with the learned potential PET-OMat", "space_group": "C2/m", "cell": {"a": 15.964, "b": 4.274, "c": 8.846, "beta": 112.24}, "sites": [["K", "4i", 0.1328, 0, 0.0527], ["Ag", "4i", 0.0587, 0, 0.4118], ["Ag", "4i", 0.3147, 0, 0.5742], ["Cu", "4i", 0.3943, 0, 0.3404], ["Se", "4i", 0.1947, 0, 0.7103], ["Se", "4i", 0.4928, 0, 0.7827]]}}, "notes_on_the_results": {"notes": ["With a gap as narrow as this crystal's, r²SCAN can put the wrong valley lowest, as it does in Ge.", "Through its 3 Se, Ag1 shares corners with 5 Ag (Ag–Se–Ag 64 to 105°) and 4 Cu. Through its 2 Se, Ag2 shares corners with 3 Ag (Ag–Se–Ag 64 to 89°) and 3 Cu. Through its 3 Se, Cu shares corners with 7 Ag and 2 Cu (Cu–Se–Cu 117°). That count leaves out K.", "No lower state came from starting with parallel spins.", "The band gap is indirect, from the zone-boundary point k = (1, 0, −0.5) to Γ. The least direct gap lies at Γ. Here k is in the reciprocal axes of the conventional cell."]}, "run_times": {"relaxation_and_ground_state": ["The learned potential PET-MAD, first guess at the structure, which DFT may not use (12 atoms): 8 s on 4 vCPUs (AMD EPYC).", "r²SCAN single point, 2 runs (12 atoms): 27 s (135 k-points, light settings) and 31 s (36 k-points, spin-polarised) on 4 vCPUs (Intel Xeon).", "r²SCAN single point, 4 runs (12 atoms): from 11 s (192 k-points) to 25 s (384 k-points) on 16 vCPUs (Intel Xeon), summing to 72 s.", "r²SCAN relaxation (12 atoms, 80 k-points, 7 steps): 24 s on 16 vCPUs (Intel Xeon).", "r²SCAN single point with band energies, 2 runs (12 atoms, 200 k-points): 23 s (bands at 10 k-points) and 37 s (bands at 239 k-points) on 16 vCPUs (Intel Xeon).", "Together these used 46 vCPU-minutes."]}}